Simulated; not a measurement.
{"formula": "In2VO5", "space_group": "Cmcm", "property": "Bader charges", "method": {"name": "r²SCAN+U (U = 1 eV on V), with Bader's analysis of the density", "program": "our DFT code", "known_error": "In our tests on over 100 crystals, our DFT code's and VASP's mean charges of an element differed by 0.01 e in the median, and by about 0.3 e at most, in perchlorates, where our DFT code's match a calculation with all the electrons."}, "notes": ["Sites are numbered by element in the order of the structure's list, and are given only where an element's atoms differ by 0.05 e or more.", "A Bader charge is not an oxidation state: in a salt it's usually smaller, and in an alloy it also counts how the atoms share the space.", "Our own script averages the atoms' charges, and gives any maximum of the density on a bond between two like atoms of a non-metal or metalloid to those atoms.", "The remaining notes are on the crystal's structure and ground state.", "r²SCAN+U can choose the wrong magnetic order, or give one to a crystal that really has none.", "A U can give moments to a compound with one d electron that really has none, as it does the metal SrVO₃, and VO₂, whose ions really pair."], "values": {"mean_charges_e": {"In": 1.97, "V": 2.24, "O": -1.24}, "charges_of_unlike_sites_e": {"O1": -1.22, "O2": -1.19, "O3": -1.29}, "mean_basin_volumes_Å3": {"In": 12.8, "V": 7.2, "O": 14.5}}, "structure": {"cell": {"a": 3.791, "b": 10.731, "c": 10.344}, "sites": [["In", "8f", 0, 0.1393, 0.0665], ["V", "4c", 0, 0.8334, 0.25], ["O", "4c", 0, 0.2854, 0.25], ["O", "8f", 0, 0.0492, 0.6211], ["O", "8f", 0, 0.2926, 0.5933]], "relaxed_in": "r²SCAN+U (U = 1 eV on V)", "starting_structure": "a calculated one from the Alexandria database"}, "ground_state": {"method": "r²SCAN+U", "program": "our DFT code", "energy_above_hull_meV_per_atom": 92, "magnetic_order": "antiferromagnetic"}, "notes_on_the_results": {"notes": ["The remaining notes are on the crystal's structure and ground state.", "Another structure of this formula, one from the Materials Project in space group Pna2_1, lies 92 meV per atom below the crystal."]}, "run_times": {"this_property": ["Our DFT code, r²SCAN+U single point with Bader charges (32 atoms, 90 k-points, spin-polarised): 26 s on 16 vCPUs (AMD EPYC)."]}}